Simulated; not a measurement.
{"formula": "Cd2ClF3", "space_group": "Cmcm", "property": "band gap", "method": {"name": "HSE06, without phonons or spin–orbit coupling, but for the values that name the coupling", "program": "dft"}, "notes": ["Coordinates of k are in the reciprocal axes of the conventional cell."], "structure": {"cell": {"a": 7.176, "b": 8.204, "c": 7.032}, "sites": [["Cd", "4a", 0, 0, 0], ["Cd", "4c", 0, 0.4487, 0.25], ["Cl", "4c", 0, 0.7798, 0.25], ["F", "4c", 0, 0.1801, 0.25], ["F", "8e", 0.3113, 0, 0]], "relaxed_in": "r²SCAN", "starting_structure": "a calculated one, made by putting other elements into a structure from the Materials Project or the Crystallography Open Database and relaxing it with the learned potential PET-OMat"}, "values": {"band_gap_eV": 4.34, "gap_type": "indirect", "valence_top_at": "zone-boundary point k = (0.5, 0.5, 0)", "conduction_bottom_at": "Γ", "least_direct_gap_eV": 4.56, "least_direct_gap_at": "Γ", "band_gap_with_spin_orbit_eV": 4.34}, "ground_state": {"method": "r²SCAN", "program": "dft", "energy_above_hull_meV_per_atom": 56, "band_gap_eV": 3.32, "magnetic_order": "none"}, "notes_on_the_results": {"notes": ["Spin–orbit coupling doesn't change the gap in r²SCAN on this structure, and so is taken not to change HSE06's."], "on_the_method": {"known_error": "In our tests on ten ionic halides to which it gave 4 to 6 eV, HSE06 was 1.1 to 2.6 eV narrower than the measured band gap."}}, "run_times": {"this_property": ["HSE06 single point (12 atoms, 32 k-points): 10 s on 16 vCPUs (AMD EPYC).", "r²SCAN+SOC single point with band energies (12 atoms, 60 k-points, with a search for the band edges over many further k-points): 14 s on 16 vCPUs (Intel Xeon).", "Together these used 6.4 vCPU-minutes.", "Of these, the runs added for a study of the band edges with spin–orbit coupling (methods run: r²SCAN+SOC) used 3.7 vCPU-minutes.", "A calculation may also rest on runs that weren't added for it."]}}